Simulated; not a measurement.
{"formula": "Ca2Rh3Ir", "space_group": "P6_3/mmc", "property": "optical response and colour of a metal", "method": {"name": "r²SCAN", "program": "dft", "known_error": "In our tests on 21 metals, its reflectance near 633 nm missed the measured one by 4 percentage points in the median, but by 19 to 28 in copper, TiN and AuAl₂, and in an earlier test by 38 in VN."}, "notes": ["The spectrum is that of independent particles, without local fields or spin–orbit coupling. The free electrons' damping isn't calculated, but taken as 0.1 eV. The transitions between bands are smeared by 0.1 eV, and their lifetimes, which would smooth peaks and dips, are left out.", "A reflectance is a flat surface's at normal incidence, and the colour is that of its mirror reflection in daylight. They and ε are means over polarisations. The film is free-standing and has that mean ε, and the sunlight is AM1.5G. The sphere is far smaller than the wavelength, and a value for a range is a mean over photon energy.", "The lowest plasmon is taken as the first energy at which ε₁ rises through zero with an ε₂ under 2, or under 5 if that zero is sharp. The strongest peak of energy loss can lie far higher. Over 8 eV ε₁ often grazes zero, so the plasmon can be many eV wide, and another zero could have counted. Its energy hasn't been tested against measurement."], "caution": "The crystal's structure or ground state is in some doubt; see the notes after the results.", "values": {"unscreened_plasma_energy_of_free_electrons_eV": 4.46, "least_unscreened_plasma_energy_over_polarisations_eV": 3.87, "polarisation_of_plasmon_and_onset": "across c", "lowest_plasmon_eV": 10.02, "interband_onset_eV": null, "reflectance_percent": {"450 nm": 55, "550 nm": 58, "633 nm": 61, "650 nm": 62}, "permittivity_at_633_nm": {"ε1": -5.1, "ε2": 21}, "interband_ε2": {"0.5 eV": 46, "0.75 eV": 55, "1 eV": 47, "1.25 eV": 38, "1.5 eV": 29, "2 eV": 20, "3 eV": 16, "5 eV": 5.2}, "plasmonic_quality_−ε1/ε2_at_633_nm": 0.24, "colour_CIELAB": {"L*": 81, "a*": 1, "b*": 2, "C*": 3}, "sunlight_absorbed_by_an_opaque_piece_percent": 36, "daylight_through_a_10_nm_film_percent": 23, "width_of_hyperbolic_range_eV": 0.0, "absorption_of_a_small_sphere_in_water_um2_per_um3": {"400 to 700 nm": 15, "700 to 1350 nm": 4.0}, "mean_interband_ε2_from_800_to_2500_nm": 43}, "structure": {"cell": {"a": 5.291, "c": 8.682}, "sites": [["Ca", "4f", "1/3", "2/3", 0.068], ["Rh", "6h", 0.831, 0.662, 0.25], ["Ir", "2a", 0, 0, 0]], "relaxed_in": "r²SCAN", "starting_structure": "a guess, made by putting other elements into another crystal's structure, and relaxing or resizing it with learned potentials"}, "ground_state": {"method": "r²SCAN", "program": "dft", "energy_above_hull_meV_per_atom": 0, "magnetic_order": "none"}, "notes_on_the_results": {"notes": ["The free electrons' plasma energy is 4.46 eV (4.7 across c and 3.9 along c). The plasmon is given for light polarised across c, where the crystal conducts best. With the transitions between bands, the lowest plasmon lies at 10.02 eV, where that polarisation's ε₁ rises through zero and ε₂, with the free electrons' part, is 1.0.", "For light polarised across c, the ε₂ of the transitions between bands is already over 1 at 0.3 eV, the lowest energy that is looked at, so no onset is given. A clear window, in which it stays under 1 just above the plasmon, is looked for only where the plasmon lies under 5 eV.", "At 633 nm, by axis, ε is −8.5 + 18i across c and 1.9 + 28i along c. Depending on the polarisation, it reflects 63% across c and 58% along c, a contrast of 5 points.", "The absorption of a small sphere of it in water has no strong, clear peak between 0.5 and 5 eV, but rises to 103 μm² per μm³ by 5 eV. The sphere's plasmon needs ε₁ near −3.5 and a small ε₂.", "From 1.39 eV to 2.51 eV, ε₁ is negative for one polarisation and positive for another, and that is the widest of several such stretches. But to count as hyperbolic it has to be larger in size than ε₂ in both, and no such range is 0.05 eV wide. Within that stretch it comes nearest at 1.68 eV, where ε is −15 + 22i across c and 7.8 + 26i along c.", "The remaining notes are on the crystal's structure and ground state.", "Learned potentials relaxed some other structures of this formula and put them higher, and DFT didn't calculate them, so one may still be lower."]}, "run_times": {"this_property": ["r²SCAN single point with independent-particle optics (12 atoms, 320 k-points, 213 bands, k·p interpolation between the k-points): 96 s on 4 vCPUs (AMD EPYC)."]}}